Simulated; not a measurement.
{"formula": "Er3CuSnS7", "space_group": "P6_3", "property": "surface energy and band edges", "of": {"face": "(1 1 -2 0)", "termination": "Er, with Er at 0.24 Å and 3 S at 0.82 Å beneath it as cut"}, "method": {"name": "r²SCAN on a slab, with HSE06 for the band edges that are marked so", "program": "our DFT code", "known_error": "In our tests on ten faces, ionisation energies were on average 0.4 eV off in HSE06 and 0.8 in r²SCAN, and up to 1.1 and 1.7 too low (MgO), and seven faces' affinities 0.3 and 0.4 eV off on average, and up to 0.9 and 1.2; the surface energy is untested."}, "notes": ["The band edges are the crystal's own, and leave out the face's states in the gap.", "The cut isn't flat, but goes round some atoms.", "The cut breaks 15.4 Er–S (2.81 to 3.16 Å) bonds per nm², for the two new faces together.", "The band edges leave out the 4f levels of Er, which may really lie in the gap and set the ionisation energy or the affinity.", "The slab is bare and stoichiometric. A learned potential (PET-OMat) chose its cut and starting positions, from which r²SCAN relaxed it, with its middle held. A reconstruction may have been missed.", "The values leave out spin–orbit coupling.", "The remaining notes are on the crystal's structure and ground state.", "Er is calculated as trivalent, with its 4f electrons held in the core, so their moment and levels are left out. Its PAW file is pslibrary's, regenerated with an added f projector that was set by agreement with VASP.", "r²SCAN puts Cu's and Ag's filled d levels too high, so such a compound's gap is typically 0.6 to 1.1 eV too narrow, and can close.", "The ground state's values with spin–orbit coupling are our DFT code's without it, plus the changes that VASP finds in r²SCAN, since our DFT code can't add it with our PAW files that hold 4f electrons in the core."], "caution": "Some of these results are doubtful; see the notes after them.", "structure": {"cell": {"a": 9.634, "c": 6.234}, "sites": [["Er", "6c", 0.1553, 0.3604, 0], ["Cu", "2a", 0, 0, 0.1217], ["Sn", "2b", "1/3", "2/3", 0.4358], ["S", "2b", "1/3", "2/3", 0.8182], ["S", "6c", 0.0817, 0.5592, 0.2521], ["S", "6c", 0.1191, 0.2628, 0.5859]], "relaxed_in": "r²SCAN", "starting_structure": "a calculated one from the Materials Project", "slab": {"atoms": 120, "thickness_A": 24.1, "surface_cell": {"a": 6.23, "b": 16.69, "gamma": 90.0}}}, "values": {"surface_energy_J_per_m2": 0.78, "ionisation_energy_eV": 4.45, "electron_affinity_eV": 2.67, "ionisation_energy_hse06_eV": 4.89, "electron_affinity_hse06_eV": 2.4, "gap_at_face_eV": 1.37, "filled_surface_states_above_valence_top_eV": 0.16, "empty_surface_states_below_conduction_bottom_eV": 0.25, "tensile_surface_stress_averaged_over_directions_N_per_m": -0.5, "outer_atoms_move_out_from_slab_middle_A": {"Er": -0.65}}, "ground_state": {"method": "r²SCAN", "program": "our DFT code", "energy_above_hull_meV_per_atom": 31, "magnetic_order_without_4f_moments": "none"}, "notes_on_the_results": {"notes": ["Relaxing forms new Er–S bonds of 2.64 Å in place of severed ones.", "The gap at the face isn't converged with thickness: a thinner slab's is at most 1.00 eV.", "The surface stress isn't converged with thickness: a thinner slab gives -0.1 N/m.", "Another cut of this face gives 0.83 J/m²."]}, "run_times": {"this_property": ["The learned potential PET-OMat, first guess at the structure, which DFT may not use (24 atoms): 11 s on 4 vCPUs (AMD EPYC).", "The learned potential PET-OMat, screening and relaxations of candidate slabs, 5 runs (at most 128 atoms): from 76 s (1 face) to 7.6 min (13 faces) on 16 vCPUs (AMD EPYC), summing to 17 min.", "Our DFT code, r²SCAN relaxation in a fixed cell, 8 runs (cell with vacuum): from 34 s (48 atoms, 6 k-points, 5 steps) to 7.3 min (120 atoms, 3 k-points, 11 steps) on 16 vCPUs (Intel Xeon), summing to 17 min.", "Our DFT code, r²SCAN single point, 22 runs: from 23 s (72 atoms, 2 k-points, cell with vacuum) to 60 min (120 atoms, 25 k-points, cell with vacuum) on 16 vCPUs (Intel Xeon), summing to 2.6 h.", "Our DFT code, r²SCAN single point, 6 runs: from 47 s (24 atoms, 28 k-points) to 89 s (24 atoms, 30 k-points) on 4 vCPUs (Intel Xeon), summing to 6.2 min.", "Our DFT code, r²SCAN single point with band energies, 4 runs (bands at 14 k-points, cell with vacuum): from 2.2 min (72 atoms, 12 k-points) to 5.8 min (120 atoms, 8 k-points) on 16 vCPUs (Intel Xeon), summing to 16 min.", "Our DFT code, r²SCAN single point with band energies (24 atoms, 36 k-points, bands at 1 k-point): 51 s on 4 vCPUs (Intel Xeon).", "Our DFT code, HSE06 single point with band energies (24 atoms, 36 k-points, bands at 2 k-points): 4.9 min on 16 vCPUs (Intel Xeon).", "Our DFT code, HSE06 single point, 4 runs (cell with vacuum): from 35 min (48 atoms, 4 k-points) to 55 min (72 atoms, 2 k-points) on 16 vCPUs (Intel Xeon), summing to 2.8 h.", "Together these used 101 vCPU-hours.", "These runs were for 8 cuts of its faces together."]}}